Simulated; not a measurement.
{"formula": "ScVCl6", "space_group": "C2/c", "property": "electric field gradients and quadrupole couplings", "method": {"name": "r²SCAN+U+rVV10 (U = 1 eV on V)", "program": "dft", "known_error": "In our tests on 74 crystals, none a known magnet or with a U, 83 quadrupole couplings lay typically 10% from the measured ones, but small ones can be far off, and in four salts with nearly degenerate d orbitals Fe's Mössbauer splittings were mostly 1.6 to 3 times too large."}, "notes": ["The gradients are for atoms at rest. Vzz is the tensor's principal value of largest size. A coupling is the size of eQVzz/h, for the isotope's tabulated quadrupole moment Q (Stone, IAEA, INDC(NDS)-0833, 2021). A site's number counts its element's sites in the structure's order.", "The gradients are those of the magnetic state, whose order, uneven filling of the orbitals or slight distortion can give a site a gradient or an asymmetry that the structure's symmetry forbids. Where it makes a site's atoms differ, the largest is given. An NQR line leaves out the hyperfine field of that order, which would split it.", "The remaining notes are on the crystal's structure and ground state.", "In our tests on five chlorides and bromides, the gap in r²SCAN with a U was up to 1.5 eV too narrow.", "r²SCAN+U+rVV10 can choose the wrong magnetic order, or give one to a crystal that really has none.", "With a U, an order of the d orbitals can distort a crystal far more than it really does."], "caution": "Some of these results are doubtful; see the notes after them.", "values": {"sites": {"Sc": {"Vzz_1e21_V_per_m2": 0.44, "asymmetry": 0.44, "isotope": "45Sc", "quadrupole_coupling_size_MHz": 2.36, "highest_NQR_line_MHz": 0.496}, "V": {"Vzz_1e21_V_per_m2": 7.57, "asymmetry": 0.09, "isotope": "51V", "quadrupole_coupling_size_MHz": 9.52, "highest_NQR_line_MHz": 2.04}, "Cl1": {"Vzz_1e21_V_per_m2": -7.81, "asymmetry": 0.83, "Vzz_axis": "at 89° to its shortest bond (to V)", "isotope": "35Cl", "quadrupole_coupling_size_MHz": 15.4, "highest_NQR_line_MHz": 8.56}, "Cl2": {"Vzz_1e21_V_per_m2": -7.54, "asymmetry": 0.82, "Vzz_axis": "at 89° to its shortest bond (to V)", "isotope": "35Cl", "quadrupole_coupling_size_MHz": 14.9, "highest_NQR_line_MHz": 8.24}, "Cl3": {"Vzz_1e21_V_per_m2": -7.5, "asymmetry": 0.87, "Vzz_axis": "at 89° to its shortest bond (to V)", "isotope": "35Cl", "quadrupole_coupling_size_MHz": 14.8, "highest_NQR_line_MHz": 8.28}}}, "structure": {"cell": {"a": 6.188, "b": 10.748, "c": 11.714, "beta": 90.51}, "sites": [["Sc", "4e", 0, 0.1673, 0.25], ["V", "4e", 0, 0.4999, 0.25], ["Cl", "8f", 0.144, 0.3385, 0.3699], ["Cl", "8f", 0.1698, 0.3468, 0.8682], ["Cl", "8f", 0.1859, 0.0063, 0.3675]], "relaxed_in": "r²SCAN+U+rVV10 (U = 1 eV on V)", "starting_structure": "a calculated one, made by putting other elements into a structure from the Materials Project or the Crystallography Open Database and relaxing it with the learned potential PET-OMat"}, "ground_state": {"method": "r²SCAN+U+rVV10", "program": "dft", "energy_above_hull_meV_per_atom": 8, "magnetic_order": "antiferromagnetic", "kind_of_order_is_decided_in_this_method": false}, "notes_on_the_results": {"notes": ["By Löwdin's projections, Cl1's p orbital along the axis of Vzz holds 1.90 electrons, and the two across it 1.77 each on average; Cl2's p orbital along the axis of Vzz holds 1.89 electrons, and the two across it 1.77 each on average; Cl3's p orbital along the axis of Vzz holds 1.89 electrons, and the two across it 1.77 each on average. These counts move charge from anions to cations, so they compare only between sites with like neighbours, and to about 0.03 electron. In our tests an imbalance of under 0.2 electron followed the gradient poorly.", "Where the asymmetry is near 1, Vzz's sign and axis say little.", "The remaining notes are on the crystal's structure and ground state.", "The crystal's relaxation began in space group P-31c with 16 atoms in the primitive cell, and didn't keep that symmetry.", "The magnetic order is undecided, since the lowest states are too close to rank with confidence.", "The gap depends on the order: in r²SCAN+U+rVV10 and on the same k-points, another state, with a net moment of 2.0 μB per formula unit, has a gap that is 0.07 eV narrower.", "The electrons with a U may settle in several states, and this is the lowest that a search found in this cell."]}, "run_times": {"this_property": ["r²SCAN+U+rVV10 single point with electric field gradients (16 atoms, 96 k-points, spin-polarised): 38 s on 16 vCPUs (AMD EPYC).", "r²SCAN+U+rVV10 single point (16 atoms, 96 k-points, spin-polarised): 62 s on 16 vCPUs (Intel Xeon).", "Together these used 27 vCPU-minutes."]}}